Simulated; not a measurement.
{"material": "amorphous Hf₆₆Si₂₅Al₉ oxide", "nominal_atomic_percent": {"Al": 3.05, "Hf": 22.34, "O": 66.16, "Si": 8.46}, "how_its_cells_were_made": "The learned potential PET-MAD-S 1.6 cooled 6 melts of about 100 atoms (starting temperature 4100 to 4500 K) at 91 to 99 K/ps, with its pressure corrected to DFT's, to 45% of their starting temperature, and then to 300 K in a few ps. VASP, in r²SCAN+rVV10 without spin, then relaxed each glass's atoms and volume at 0 K. Springs kept the hot anions from pairing. So fast a quench leaves more disorder than a real glass has, and the composition may really crystallise or unmix.", "cell": "Number 2 of 6. One cell's values scatter about the glass's.", "atoms_in_the_cell": {"Al": 2, "Hf": 23, "O": 67, "Si": 9}, "structure": {"method": "A learned potential's quench, last relaxed in r²SCAN+rVV10 by our DFT code.", "cubic_cell_side_angstrom": 10.909, "positions_angstrom": {"Al": [[1.45, 2.57, 2.79], [6.39, 6.69, 4.0]], "Hf": [[2.11, 5.69, 3.45], [2.35, 3.85, 10.81], [8.26, 6.46, 8.92], [4.64, 3.35, 2.47], [0.21, 8.55, 9.16], [7.01, 1.08, 6.14], [6.83, 5.01, 0.77], [10.17, 5.93, 0.93], [10.02, 10.28, 6.13], [3.21, 1.13, 5.78], [4.62, 9.43, 5.18], [0.34, 7.03, 6.44], [5.18, 10.85, 10.43], [7.53, 3.3, 8.45], [8.69, 0.47, 9.5], [9.05, 4.48, 5.71], [1.51, 10.8, 0.42], [9.82, 10.85, 2.75], [9.78, 2.71, 0.71], [3.02, 5.86, 8.48], [4.84, 4.31, 5.62], [7.84, 8.82, 0.4], [0.8, 1.37, 8.65]], "O": [[8.07, 6.74, 0.17], [8.07, 10.37, 6.05], [5.14, 0.32, 6.0], [9.95, 0.27, 7.94], [10.61, 3.23, 5.69], [2.34, 0.92, 2.23], [5.5, 3.17, 7.44], [2.7, 3.42, 1.84], [1.23, 10.42, 9.3], [3.48, 5.16, 6.67], [10.47, 1.06, 10.49], [5.03, 7.89, 3.74], [10.27, 0.8, 4.66], [9.67, 6.55, 5.13], [1.85, 8.62, 10.85], [0.4, 4.1, 0.58], [1.01, 1.02, 6.57], [3.6, 10.41, 0.73], [8.0, 5.12, 7.45], [0.95, 4.21, 3.46], [7.09, 1.65, 4.23], [8.74, 4.41, 1.18], [9.33, 9.44, 10.03], [8.0, 2.88, 6.45], [4.87, 4.39, 0.84], [7.65, 7.82, 4.15], [4.37, 10.42, 3.39], [10.65, 5.18, 7.11], [10.29, 2.86, 8.42], [4.0, 4.95, 3.77], [9.67, 7.51, 8.02], [10.7, 7.2, 10.52], [4.95, 1.69, 9.59], [6.86, 4.78, 9.71], [9.94, 9.13, 4.26], [8.53, 1.68, 2.1], [7.31, 1.2, 8.18], [4.51, 7.06, 8.79], [8.71, 3.77, 3.89], [9.59, 7.0, 2.52], [2.88, 10.09, 5.63], [0.02, 1.79, 2.13], [8.28, 2.4, 10.19], [0.27, 10.03, 1.69], [4.34, 2.57, 4.73], [1.24, 6.53, 1.77], [1.76, 1.97, 4.47], [1.98, 1.89, 10.32], [8.44, 9.7, 1.98], [6.44, 5.33, 5.06], [6.92, 8.02, 8.95], [4.87, 9.68, 8.95], [3.12, 1.94, 7.65], [6.12, 6.44, 2.18], [6.66, 3.57, 2.42], [1.5, 7.1, 8.16], [5.38, 8.37, 6.68], [2.62, 5.98, 10.6], [3.79, 3.99, 9.26], [9.68, 5.04, 9.6], [0.36, 8.98, 6.89], [3.55, 7.4, 1.69], [1.63, 6.79, 4.96], [7.11, 10.61, 10.59], [4.91, 1.47, 1.69], [1.39, 4.37, 8.95], [5.79, 8.78, 1.04]], "Si": [[7.79, 2.66, 3.2], [10.74, 4.42, 8.54], [9.22, 7.65, 3.94], [4.32, 2.68, 8.5], [3.84, 0.34, 2.15], [5.44, 8.29, 8.31], [5.08, 7.75, 2.07], [0.38, 1.89, 5.33], [2.25, 7.24, 0.67]]}}, "density": {"method": "The volume that VASP's r²SCAN+rVV10 gave after the learned potential's quench.", "known_error": "It was 4% from the measured density (root mean square) in 45 oxide glasses and dense films.", "g_per_cm3": 7.01}, "thermal_conductivity": {"method": "Calculated by the harmonic theory of Allen and Feldman, in r²SCAN+rVV10 without spin, by our plane-wave PAW DFT code. That relaxed the cell's atoms again at its volume, to 0.003 eV/Å, and found its force constants by perturbation theory, at 500 eV and Γ. They were interpolated to 4×4×4 wavevectors, with the long-ranged forces of the Born charges. A mode's diffusivity sums its couplings to the others by the heat flux, and we gave that sum's delta function a Gaussian's standard deviation of 1.2 meV, which is four spacings of the lower half of the modes. The modes have Bose–Einstein statistics, and the structure is frozen at every temperature. Anharmonicity, the long free paths of sound waves, any electrons' heat and a film's interfaces are left out.", "known_error": "It usually reads low, and it failed its check on films. For about 55 bulk oxide glasses at room temperature, it gave a median 0.8 of the measured value, and 0.65 to 1.1 for eight in ten. About a quarter of those were measured as diffusivities, which we multiplied by our own heat capacities. For 19 oxide and nitride films the median was 0.8 too, but that range was 0.5 to 1.6, and it predicted the changes between one laboratory's films no better than assuming none. In–Zn and In–Ga–Zn oxides read 0.45 to 0.75, and no oxide of Hf or Zr could be checked. Other temperatures are nearly unchecked, and the cold values can be much lower still, as Si₃N₄'s was at 100 K.", "at_300_k_w_per_m_k": 0.695, "along_x_y_and_z_at_300_k_w_per_m_k": [0.674, 0.691, 0.719], "by_temperature_w_per_m_k": {"100 K": 0.359, "150 K": 0.482, "200 K": 0.575, "250 K": 0.643, "300 K": 0.695, "400 K": 0.763, "500 K": 0.803, "600 K": 0.828}}, "dielectric_response": {"method": "Perturbation theory in r²SCAN+rVV10 by our DFT code, on a shifted 2×2×2 mesh, with the ions' part from the harmonic modes at Γ. One soft mode can dominate that part in a cell.", "known_error": "These weren't themselves checked against measurements. In 356 oxide cells both constants were a median 2% above those of a method in VASP, whose static constant erred by about 25% against measured oxides. That one was 1.6 to 1.8 times too high for five of nine films with much La or Zr, and only 0.4 to 0.6 of the four highest measured constants, those of Nb₂O₅, SrTa₂O₆, LaLuO₃ and a bismuth borate.", "electronic_dielectric_constant": 3.59, "static_dielectric_constant": 14.7, "mean_born_charges_e": {"Al": 2.99, "Hf": 4.76, "O": -2.2, "Si": 3.55}}, "run_times": ["r²SCAN+rVV10 relaxation, perturbation theory with a field and Allen–Feldman sums in our DFT code (101 atoms): 803 s on 16 vCPUs (AMD EPYC)."]}